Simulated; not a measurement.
{"step": "Mo((CH3)3CN)(NH)* → Mo((CH3)3CN)N* + H*", "face": "β-Mo₂N(001)", "about": "Part of a network of reactions for the thermal atomic layer deposition of Mo2N on itself. The slab was cut from the crystal at rev-vdW-DF2's lattice (a = 4.244, c = 7.987 Å), and is 10.3 Å thick, with its lowest 67% of atoms held and Mo and N outermost. In rev-vdW-DF2 it had the lowest surface energy of 12 endings with the film's own formula, of 8 low-index faces that aren't polar, each in its smallest cell. In rev-vdW-DF2's tests of this slab with Cl, CO and an adatom, a finer k-mesh than the energies' moved an energy of adsorption by up to 0.03 eV (1.3%), a wider cell (where the site was the same) by 0.01 eV (0.4%), and more held layers by 0.01 eV (0.6%), where the percentages are of those energies' mean size. In rev-vdW-DF2 3.5% of the bulk crystal's phonon modes are imaginary, down to 125i cm⁻¹, so it may distort, though this slab didn't. By that functional's static energies this ending would take up more N wherever the film is stable, so a lone fragment here binds to a face that would probably be partly covered. Vibrations are taken on a rigid slab, so by the reduced mass the stretch of a bond to one of its N, other than H's, can be a quarter or more too low. The film is taken to be this form of the crystal, though it may grow in another, or be amorphous.", "method": "Plane-wave PAW DFT in our DFT code. rev-vdW-DF2 made the structures and vibrations, from starts that learned potentials proposed, and r²SCAN+rVV10, optB88-vdW and RPBE are single points on those structures. optB88-vdW is close kin to rev-vdW-DF2, so their agreement shows little, and RPBE has no dispersion, so it binds large fragments too weakly. A star marks what is adsorbed. Each fragment is alone in its cell on a clean face, where a film that grows is crowded and rough. Energies are electronic, with no zero-point energy unless they say so. The slab is Mo72N36, with its lowest 72 atoms held, in a cell of 1.08 nm² by 30 Å, with a dipole correction. Its k-mesh is 2×2 shifted for structures and 3×3 shifted for energies, which are extrapolated from a Gaussian smearing of 0.2 eV. Each energy had a search for lower electronic states. rev-vdW-DF2's also tested for a magnet, and the other methods have spin only where it found one. Wavenumbers are with the slab held still, so by the reduced mass the stretch of a bond to one of its atoms is too low, by up to about half where that atom is much the lighter. Reactants and products are each at their lowest found, and apart, from runs that aren't among those timed here. Atoms count as bonded within 1.22 times the sum of their covalent radii plus 0.1 Å, and hollows of different stacking aren't told apart.", "search": "The learned potential PET-MAD began 18 scans and 40 guesses with the bonds half made, and refined the lowest, which it also tried at 24 other places. Another learned potential climbed from 32 copies of the lowest tops. DFT tried 4 of the lowest paths, and a lower one may exist. Moves between sites and conformers are taken to be faster than the step. One calculator jumped between all these structures, which is the likely cause of any warning on its trajectory's energy.", "known_errors": ["Against 15 barriers of small molecules on Ru, Rh, Ir and NiAl, derived from measurements (three are those of functionals that match molecular beams, one of them RPBE), the mean absolute error was 0.41 eV (46% of the mean size) in rev-vdW-DF2, 0.50 (55%) in r²SCAN+rVV10, 0.35 (39%) in optB88-vdW and 0.16 (18%) in RPBE. On average rev-vdW-DF2 put the 7 from the gas 0.56 eV (77%) too low, the 5 splittings on the surface 0.29 eV (31%) too low and the 3 recombinations 0.28 eV (22%) too high. In rev-vdW-DF2, 29 differences between them of over 0.2 eV (0.87 on average) were 58% off, and 86% had the right sign. So rev-vdW-DF2 missed our pass mark (0.2 eV and 25%, with differences under 50% off and 85% right in sign). RPBE met it. Trends between faces are barely tested. No measured case had a halogen, a precursor or a large ligand, or was on Mo or a silicide.", "In all 26 whole reactions that were checked against tabulated enthalpies (of metal halides, carbonyls and RuO₄), all four methods put the way from the gaseous precursor to the film too far uphill, by a mean 1.6 to 1.9 eV a molecule (47% to 57% of the mean size). Their spread doesn't show this error, and how it's shared among the steps is unknown.", "A random 162 steps were searched again on PET-MAD alone, about three times as hard and from another seed. In rev-vdW-DF2 its top was over 0.1 eV lower (about 14% of a typical barrier) in 24, and that much higher in 11. Only 10 of the lower ones were converged saddles that lead to the products, and those were at most 0.5 eV lower.", "As a test of the program alone, VASP made r²SCAN+rVV10 single points on the same structures for 1099 steps of smaller fragments without spin. Its barriers differed from our DFT code's by a mean 0.004 eV (0.6% of their mean size), and by at most 0.03."], "outcome": "The top is a saddle that was converged on DFT's forces, with a negative curvature along its mode. DFT relaxations from its two sides gave the structures before and after it. Those could stop at 0.05 eV/Å, so either may be a shelf and no true minimum.", "top_above_the_reactants_eV": {"rev-vdW-DF2": 1.46, "r²SCAN+rVV10": 1.53, "optB88-vdW": 1.5, "RPBE": 1.49, "range": "0.07 eV, 5% of their mean size (0.07 eV without RPBE)"}, "reaction_energy_eV": {"rev-vdW-DF2": 0.47, "r²SCAN+rVV10": 0.51, "optB88-vdW": 0.51, "RPBE": 0.53, "range": "0.06 eV, 12% of their mean size (0.04 eV without RPBE)", "signs": "agree"}, "rates": {"about": "By transition-state theory, at kT/h over the highest in free energy of the top and the two sides, with no tunnelling, diffusion or count of equivalent paths. Where two fragments meet, a constant is per site, and is to be multiplied by both coverages. The adsorbate's atoms vibrate harmonically on a rigid slab, with imaginary modes and those under 50 cm⁻¹ raised to that, which understates the entropy of what is loosely bound.", "°C": [200, 300, 400], "forward": {"rev-vdW-DF2_zero_point_change_to_the_top_eV": -0.16, "rev-vdW-DF2_prefactor_over_the_top_at_300_°C_per_s": "5.8e+12", "log10_rate_constant_per_s": {"rev-vdW-DF2": [-1.1, 1.4, 3.1], "r²SCAN+rVV10": [-1.9, 0.7, 2.5], "optB88-vdW": [-1.5, 1.0, 2.8], "RPBE": [-1.4, 1.1, 2.9], "range": [0.8, 0.7, 0.6], "range_without_RPBE": [0.8, 0.7, 0.6]}}, "backward": {"rev-vdW-DF2_zero_point_change_to_the_top_eV": 0.0, "rev-vdW-DF2_prefactor_over_the_top_at_300_°C_per_s": "8.7e+12", "log10_rate_constant_per_s": {"rev-vdW-DF2": [2.4, 4.3, 5.6], "r²SCAN+rVV10": [2.0, 3.9, 5.3], "optB88-vdW": [2.4, 4.2, 5.5], "RPBE": [2.7, 4.5, 5.8], "range": [0.7, 0.6, 0.5], "range_without_RPBE": [0.4, 0.4, 0.3]}}}, "in_rev-vdW-DF2": {"apart": {"Mo((CH3)3CN)(NH)*": "Mo to 4 Mo; N to 1 Mo (×2)", "Mo((CH3)3CN)N*": "Mo to 4 Mo; N to 1 Mo (×2)", "H*": "H to 4 Mo"}, "along_the_path": {"before": {"eV_against_the_top_on_the_structures_mesh": -1.46, "parting_N16–H17_Å": 1.02, "bonded": "Mo to 4 Mo; N to 1 Mo (×2)"}, "top": {"eV_against_the_top_on_the_structures_mesh": 0.0, "parting_N16–H17_Å": 1.52, "bonded": "Mo to 4 Mo; N to 1 Mo (×2); H to 1 Mo"}, "after": {"eV_against_the_top_on_the_structures_mesh": -0.97, "parting_N16–H17_Å": 3.01, "bonded": "Mo to 4 Mo; N to 1 Mo (×2); H to 4 Mo"}}, "at_the_top": {"bonds_to_the_slab_Å": {"Mo1–Mo(s)": [2.64, 2.65, 2.7, 2.75], "N15–Mo(s)": [2.08], "N16–Mo(s)": [2.02], "H17–Mo(s)": [1.85]}, "own_bonds_Å": {"C2–C6": 1.54, "C6–C7": 1.54, "C6–C11": 1.54, "Mo1–N15": 1.95, "C6–N15": 1.46, "Mo1–N16": 1.86}, "bader_charge_e": -1.03, "bader_charges_e": {"Mo1": 0.88, "C2": 0.01, "C6": 0.39, "C7": 0.01, "C11": 0.02, "N15": -1.15, "N16": -1.04}, "work_function_eV": {"clean": 4.15, "with_it": 3.98}, "d_band_centre_of_the_bonded_atoms_when_clean_eV": -0.3, "largest_move_of_a_slab_atom_Å": 0.18, "wavenumbers_cm-1": "1322i 38 74 83 127 145 183 201 228 250 254 273 302 318 354 378 395 503 516 563 602 699 771 876 885 921 979 1006 1012 1158 1184 1189 1292 1308 1351 1403 1412 1414 1422 1425 1441 1450 2771 2799 2931 2962 2967 3002 3005 3018 3019", "structure_Å": "Mo1 0.00 0.00 1.46; C2 -3.52 -1.80 2.91; H3 -3.96 -2.24 1.99; H4 -3.72 -0.72 2.93; H5 -4.03 -2.27 3.76; C6 -2.01 -2.07 2.93; C7 -1.74 -3.58 2.81; H8 -0.66 -3.78 2.72; H9 -2.27 -3.97 1.90; H10 -2.15 -4.14 3.66; C11 -1.42 -1.57 4.26; H12 -1.59 -0.49 4.37; H13 -1.88 -2.08 5.12; H14 -0.33 -1.75 4.29; N15 -1.35 -1.35 1.85; N16 1.33 1.25 1.82; H17 2.62 1.85 1.27; Mo(s) 1.52 1.52 -0.17; Mo(s) -1.55 -1.52 -0.22; Mo(s) 1.38 -1.46 -0.24; Mo(s) -1.45 1.44 -0.23"}}, "doubts": ["Some of these results are doubtful; see the notes after them."], "notes_on_the_results": {"doubts": ["Mo((CH3)3CN)(NH)* had the program's warning on its electronic state: density in vacuum.", "Mo((CH3)3CN)N* had the program's warning on its electronic state: density in vacuum."]}, "run_times": ["a search for a fragment's poses with the learned potential PET-MAD (125 atoms): 1,219 s on 16 vCPUs (AMD EPYC).", "a search for a step's saddles with the learned potential PET-MAD (125 atoms): 1,332 s on 16 vCPUs (AMD EPYC).", "rev-vdW-DF2 search for a saddle and its ends in our DFT code, with the learned potential PET-MAD choosing the steps, 2 runs (125 atoms): 986 to 2,044 s each on 16 vCPUs (AMD EPYC).", "rev-vdW-DF2 relaxation of a slab in our DFT code (108 atoms): 56 s on 16 vCPUs (AMD EPYC).", "rev-vdW-DF2 single point on a slab in our DFT code, with a search for lower electronic states, 3 runs (108 to 125 atoms): 44 to 744 s each on 16 vCPUs (AMD EPYC, Intel Xeon).", "r²SCAN+rVV10 single point on a slab in our DFT code, with a search for lower electronic states, 2 runs (108 to 125 atoms): 206 to 491 s each on 16 vCPUs (AMD EPYC).", "optB88-vdW single point on a slab in our DFT code, with a search for lower electronic states, 2 runs (108 to 125 atoms): 107 to 190 s each on 16 vCPUs (Intel Xeon).", "RPBE single point on a slab in our DFT code, with a search for lower electronic states, 2 runs (108 to 125 atoms): 61 to 92 s each on 16 vCPUs (AMD EPYC).", "searches for saddles and their ends with a learned potential, and not DFT (125 atoms): 26 s on one shared H100.", "rev-vdW-DF2 force constants of an adsorbate by finite differences in our DFT code, 3 runs (125 atoms): 769 to 1,511 s each on 16 vCPUs (AMD EPYC, Intel Xeon)."]}